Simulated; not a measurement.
{"formula": "Y5Al2As", "space_group": "I4/mcm", "property": "optical response and colour of a metal", "method": {"name": "r²SCAN", "program": "dft", "known_error": "In our tests on 21 metals, its reflectance near 633 nm missed the measured one by 4 percentage points in the median, but by 19 to 28 in copper, TiN and AuAl₂, and in an earlier test by 38 in VN."}, "notes": ["The spectrum is that of independent particles, without local fields or spin–orbit coupling. The free electrons' damping isn't calculated, but taken as 0.1 eV. The transitions between bands are smeared by 0.1 eV, and their lifetimes, which would smooth peaks and dips, are left out.", "A reflectance is a flat surface's at normal incidence, and the colour is that of its mirror reflection in daylight. They and ε are means over polarisations. The film is free-standing and has that mean ε, and the sunlight is AM1.5G. The sphere is far smaller than the wavelength, and a value for a range is a mean over photon energy.", "The lowest plasmon is taken as the first energy at which ε₁ rises through zero with an ε₂ under 2, or under 5 if that zero is sharp. The strongest peak of energy loss can lie far higher. Over 8 eV ε₁ often grazes zero, so the plasmon can be many eV wide, and another zero could have counted. Its energy hasn't been tested against measurement."], "values": {"unscreened_plasma_energy_of_free_electrons_eV": 1.96, "least_unscreened_plasma_energy_over_polarisations_eV": 1.84, "polarisation_of_plasmon_and_onset": "along c", "lowest_plasmon_eV": 13.83, "interband_onset_eV": null, "reflectance_percent": {"450 nm": 39, "550 nm": 47, "633 nm": 53, "650 nm": 54}, "permittivity_at_633_nm": {"ε1": -2.8, "ε2": 15}, "interband_ε2": {"0.5 eV": 44, "0.75 eV": 26, "1 eV": 30, "1.25 eV": 30, "1.5 eV": 26, "2 eV": 14, "3 eV": 9.8, "5 eV": 7.8}, "plasmonic_quality_−ε1/ε2_at_633_nm": 0.19, "colour_CIELAB": {"L*": 74, "a*": 0, "b*": 8, "C*": 8}, "sunlight_absorbed_by_an_opaque_piece_percent": 48, "daylight_through_a_10_nm_film_percent": 34, "width_of_hyperbolic_range_eV": 0.0, "absorption_of_a_small_sphere_in_water_um2_per_um3": {"400 to 700 nm": 20, "700 to 1350 nm": 5.3}, "mean_interband_ε2_from_800_to_2500_nm": 29}, "structure": {"cell": {"a": 8.092, "c": 12.505}, "sites": [["Y", "4c", 0, 0, 0], ["Y", "16l", 0.1621, 0.6621, 0.149], ["Al", "8h", 0.3678, 0.8678, 0], ["As", "4a", 0, 0, 0.25]], "relaxed_in": "r²SCAN", "starting_structure": "a guess, made by putting other elements into a known structure and scaling its cell"}, "ground_state": {"method": "r²SCAN", "program": "dft", "energy_above_hull_meV_per_atom": 90, "magnetic_order": "none"}, "notes_on_the_results": {"notes": ["The free electrons' plasma energy is 1.96 eV (1.8 across c and 2.2 along c). The plasmon is given for light polarised along c, where the crystal conducts best. That polarisation's ε₁ first rises through zero at 0.52 eV, but with an ε₂ of 50 that is too damped to count as a plasmon. The lowest zero that is sharp, or has little loss, is the plasmon at 13.83 eV.", "For light polarised along c, the ε₂ of the transitions between bands is already over 1 at 0.3 eV, the lowest energy that is looked at, so no onset is given. A clear window, in which it stays under 1 just above the plasmon, is looked for only where the plasmon lies under 5 eV.", "At 633 nm, depending on the polarisation, it reflects 50% across c and 57% along c, a contrast of 7 points.", "The absorption of a small sphere of it in water has no strong, clear peak between 0.5 and 5 eV, but rises to 61 μm² per μm³ by 5 eV. The sphere's plasmon needs ε₁ near −3.5 and a small ε₂.", "From 2.21 eV to 3.16 eV, ε₁ is negative for one polarisation and positive for another, and that is the widest of several such stretches. But to count as hyperbolic it has to be larger in size than ε₂ in both, and no such range is 0.05 eV wide. Within that stretch it comes nearest at 2.77 eV, where ε is 3.3 + 8.3i across c and −3.6 + 9.0i along c."]}, "run_times": {"this_property": ["r²SCAN single point with independent-particle optics (16 atoms, 144 k-points, 36-point k-mesh for the optics, 241 bands, k·p interpolation between the k-points): 85 s on 4 vCPUs (AMD EPYC)."]}}